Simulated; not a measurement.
{"formula": "Ta4MnPt5", "space_group": "P4/mmm", "property": "magnetic ground state among collinear orders", "method": {"name": "r²SCAN", "program": "dft", "known_error": "On metals of V to Ni other than oxides and halides in our tests, it told rightly whether a magnet has a net moment or is an antiferromagnet in 82 of 96, made strong magnets' net moments 14% too large on average, and gave moments to 13 of 22 that have no magnetic order. Its competing phases and elements may have used any of our builds. Put on one zero, their energies agreed within 0.13 meV per atom in nine of ten, but about one magnetic run in fifty ended in another state."}, "notes": ["The moments are spins alone, and a site's is that within a sphere whose radius is about 0.4 of its atom's shortest bond.", "A label such as Ta1 counts that element's sites, in the structure's order.", "The values with spin–orbit coupling rest on a further run, with no atom moved and the spins started along c. All the others leave it out.", "Plain r²SCAN's moments in the antiferromagnetic metals that we tested were about right where the measured ones are large, but 1 to 2 μB too high where those are about 2 μB or less. Plain r²SCAN also gives moments, small or large, to many metals that have no magnetic order."], "caution": "Some of these results are doubtful; see the notes after them.", "structure": {"cell": {"a": 2.813, "c": 20.041}, "sites": [["Ta", "2g", 0, 0, 0.1939], ["Ta", "2g", 0, 0, 0.3981], ["Mn", "1a", 0, 0, 0], ["Pt", "1d", 0.5, 0.5, 0.5], ["Pt", "2h", 0.5, 0.5, 0.0945], ["Pt", "2h", 0.5, 0.5, 0.2956]], "relaxed_in": "r²SCAN", "starting_structure": "a calculated one from the Alexandria database"}, "values": {"magnetic_order": "antiferromagnetic", "kind_of_order_is_decided_in_this_method": true, "net_moment_μB_per_formula_unit": 0.0, "site_moments_μB": {"Ta1": [0.07, -0.07], "Mn": [4.06, -4.06]}, "with_spin_orbit": {"sizes_of_spin_moments_μB": {"Mn": 4.05}}, "without_it_on_the_same_k_points": {"sizes_of_spin_moments_μB": {"Mn": 4.06}}, "list_of_orders": [{"order": "spins opposed in all of the Mn–Mn pairs at 2.82 Å, none at 3.98 Å and none at 20.04 Å", "energy_meV_per_magnetic_atom": -167}, {"order": "the ground state's order (spins opposed in all of the Mn–Mn pairs at 2.82 Å, none at 3.98 Å and half at 20.04 Å)", "energy_meV_per_magnetic_atom": -162}, {"order": "spins opposed in all of the Mn–Mn pairs at 2.82 Å, none at 3.98 Å and all at 20.04 Å", "energy_meV_per_magnetic_atom": -160}, {"order": "spins opposed in half of the Mn–Mn pairs at 2.82 Å, all at 3.98 Å and none at 20.04 Å", "energy_meV_per_magnetic_atom": -54}, {"order": "parallel spins", "energy_meV_per_magnetic_atom": 0}]}, "ground_state": {"method": "r²SCAN", "program": "dft", "energy_above_hull_meV_per_atom": 3}, "notes_on_the_results": {"notes": ["By their coarse meshes of k-points, the list's energies can be several meV off.", "Spins are opposed in all of the Mn–Mn pairs at 2.81 Å and in none at 3.98 Å.", "This is the lowest state found from nine collinear starts. The list's distances and energies, per Mn, are from rougher runs with fewer k-points, on the structure relaxed from parallel spins. With the two compared states relaxed and with the full k-points, this state lies 153 meV per Mn below parallel spins. The order that is lowest in the list ends 1.8 meV per Mn above this one. The list leaves out further states, from −38 up."]}}